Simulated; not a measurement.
{"formula": "Zr4Cu3As8", "space_group": "P-4m2", "property": "Bader charges", "method": {"name": "r²SCAN, with Bader's analysis of the density", "program": "our DFT code", "known_error": "In our tests on over 100 crystals, our DFT code's and VASP's mean charges of an element differed by 0.01 e in the median, and by about 0.3 e at most, in perchlorates, where our DFT code's match a calculation with all the electrons."}, "notes": ["Sites are numbered by element in the order of the structure's list, and are given only where an element's atoms differ by 0.05 e or more.", "A Bader charge is not an oxidation state: in a salt it's usually smaller, and in an alloy it also counts how the atoms share the space.", "Our own script averages the atoms' charges, and gives any maximum of the density on a bond between two like atoms of a non-metal or metalloid to those atoms.", "Electrons between the atoms, as in an electride, count as an atom's unless the density has a maximum there."], "structure": {"cell": {"a": 3.77, "c": 18.681}, "sites": [["Zr", "2g", 0, 0.5, 0.1426], ["Zr", "2g", 0, 0.5, 0.6307], ["Cu", "1a", 0, 0, 0], ["Cu", "1b", 0.5, 0.5, 0], ["Cu", "1c", 0.5, 0.5, 0.5], ["As", "2e", 0, 0, 0.2555], ["As", "2f", 0.5, 0.5, 0.2549], ["As", "2g", 0, 0.5, 0.4211], ["As", "2g", 0, 0.5, 0.9112]], "relaxed_in": "r²SCAN", "starting_structure": "a calculated one, made by putting other elements into a structure from the Materials Project or the Crystallography Open Database and relaxing it with the learned potential PET-OMat"}, "values": {"mean_charges_e": {"Zr": 1.7, "Cu": 0.1, "As": -0.88}, "charges_of_unlike_sites_e": {"Zr1": 1.67, "Zr2": 1.72, "Cu1": 0.12, "Cu2": 0.12, "Cu3": 0.04, "As1": -0.63, "As2": -0.65, "As3": -1.12, "As4": -1.13}, "mean_basin_volumes_Å3": {"Zr": 14.0, "Cu": 13.1, "As": 21.3}}, "ground_state": {"method": "r²SCAN", "program": "our DFT code", "energy_above_hull_meV_per_atom": 32, "magnetic_order": "none"}, "run_times": {"this_property": ["Our DFT code, r²SCAN single point with Bader charges (15 atoms, 507 k-points): 28 s on 16 vCPUs (AMD EPYC)."]}}